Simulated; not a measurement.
{"step": "CH3NCH* → CH3N* + CH*", "face": "Mo₃Si(110)", "about": "Part of a network of reactions for the thermal atomic layer deposition of Mo3Si on itself. The slab was cut from the crystal at rev-vdW-DF2's lattice (a = 4.891 Å), and is 6.7 Å thick, with its lowest 44% of atoms held and Si outermost. In rev-vdW-DF2 it had the lowest surface energy of 15 endings of 5 low-index faces that aren't polar, each in its smallest cell, at chemical potentials midway between those of the film's equilibria with its two neighbouring solids. In rev-vdW-DF2's tests of this slab with Cl, CO and an adatom, a finer k-mesh than the energies' moved an energy of adsorption by up to 0.008 eV (0.5%), a wider cell (where the site was the same) by 0.005 eV (0.3%), and more held layers by 0.05 eV (3.1%), where the percentages are of those energies' mean size.", "method": "Plane-wave PAW DFT in our DFT code. rev-vdW-DF2 made the structures and vibrations, from starts that learned potentials proposed, and r²SCAN+rVV10, optB88-vdW and RPBE are single points on those structures. optB88-vdW is close kin to rev-vdW-DF2, so their agreement shows little, and RPBE has no dispersion, so it binds large fragments too weakly. A star marks what is adsorbed. Each fragment is alone in its cell on a clean face, where a film that grows is crowded and rough. Energies are electronic, with no zero-point energy unless they say so. The slab is Mo48Si24, with its lowest 32 atoms held, in a cell of 1.35 nm² by 22.5 Å, with a dipole correction. Its k-mesh is 2×2 shifted for structures and 3×3 shifted for energies, which are extrapolated from a Gaussian smearing of 0.2 eV. Each energy had a search for lower electronic states. rev-vdW-DF2's also tested for a magnet, and the other methods have spin only where it found one. Wavenumbers are with the slab held still, so by the reduced mass the stretch of a bond to one of its atoms is too low, by up to about half where that atom is much the lighter. Reactants and products are each at their lowest found, and apart, from runs that aren't among those timed here. Atoms count as bonded within 1.22 times the sum of their covalent radii plus 0.1 Å, and hollows of different stacking aren't told apart.", "search": "The learned potential PET-MAD began 18 scans and 40 guesses with the bonds half made, and refined the lowest, which it also tried at 24 other places. Another learned potential climbed from 32 copies of the lowest tops. DFT tried 3 of the lowest paths, and a lower one may exist. Moves between sites and conformers are taken to be faster than the step. One calculator jumped between all these structures, which is the likely cause of any warning on its trajectory's energy.", "known_errors": ["Against 15 barriers of small molecules on Ru, Rh, Ir and NiAl, derived from measurements (three are those of functionals that match molecular beams, one of them RPBE), the mean absolute error was 0.41 eV (46% of the mean size) in rev-vdW-DF2, 0.50 (55%) in r²SCAN+rVV10, 0.35 (39%) in optB88-vdW and 0.16 (18%) in RPBE. On average rev-vdW-DF2 put the 7 from the gas 0.56 eV (77%) too low, the 5 splittings on the surface 0.29 eV (31%) too low and the 3 recombinations 0.28 eV (22%) too high. In rev-vdW-DF2, 29 differences between them of over 0.2 eV (0.87 on average) were 58% off, and 86% had the right sign. So rev-vdW-DF2 missed our pass mark (0.2 eV and 25%, with differences under 50% off and 85% right in sign). RPBE met it. Trends between faces are barely tested. No measured case had a halogen, a precursor or a large ligand, or was on Mo or a silicide.", "A random 162 steps were searched again on PET-MAD alone, about three times as hard and from another seed. In rev-vdW-DF2 its top was over 0.1 eV lower (about 14% of a typical barrier) in 24, and that much higher in 11. Only 10 of the lower ones were converged saddles that lead to the products, and those were at most 0.5 eV lower.", "As a test of the program alone, VASP made r²SCAN+rVV10 single points on the same structures for 1099 steps of smaller fragments without spin. Its barriers differed from our DFT code's by a mean 0.004 eV (0.6% of their mean size), and by at most 0.03."], "outcome": "The top is a saddle that was converged on DFT's forces, with a negative curvature along its mode. DFT relaxations from its two sides gave the structures before and after it. Those could stop at 0.05 eV/Å, so either may be a shelf and no true minimum.", "top_above_the_reactants_eV": {"rev-vdW-DF2": 0.93, "r²SCAN+rVV10": 0.96, "optB88-vdW": 0.92, "RPBE": 0.94, "range": "0.04 eV, 4% of their mean size (0.04 eV without RPBE)"}, "reaction_energy_eV": {"rev-vdW-DF2": -0.22, "r²SCAN+rVV10": -0.17, "optB88-vdW": -0.24, "RPBE": -0.2, "range": "0.07 eV, 34% of their mean size (0.07 eV without RPBE)", "signs": "agree"}, "rates": {"about": "By transition-state theory, at kT/h over the highest in free energy of the top and the two sides, with no tunnelling, diffusion or count of equivalent paths. Where two fragments meet, a constant is per site, and is to be multiplied by both coverages. The adsorbate's atoms vibrate harmonically on a rigid slab, with imaginary modes and those under 50 cm⁻¹ raised to that, which understates the entropy of what is loosely bound.", "°C": [200, 300, 400], "forward": {"rev-vdW-DF2_zero_point_change_to_the_top_eV": -0.08, "rev-vdW-DF2_prefactor_over_the_top_at_300_°C_per_s": "1.6e+13", "log10_rate_constant_per_s": {"rev-vdW-DF2": [4.1, 5.8, 6.9], "r²SCAN+rVV10": [3.8, 5.5, 6.7], "optB88-vdW": [4.2, 5.8, 7.0], "RPBE": [4.0, 5.7, 6.9], "range": [0.4, 0.3, 0.3], "range_without_RPBE": [0.4, 0.3, 0.3]}}, "backward": {"rev-vdW-DF2_zero_point_change_to_the_top_eV": -0.02, "rev-vdW-DF2_prefactor_over_the_top_at_300_°C_per_s": "8.3e+12", "log10_rate_constant_per_s": {"rev-vdW-DF2": [0.9, 3.0, 4.5], "r²SCAN+rVV10": [1.0, 3.1, 4.6], "optB88-vdW": [0.7, 2.9, 4.4], "RPBE": [1.0, 3.1, 4.6], "range": [0.3, 0.2, 0.2], "range_without_RPBE": [0.3, 0.2, 0.2]}}}, "in_rev-vdW-DF2": {"apart": {"CH3NCH*": "C to 1 Mo and 1 Si; N to 1 Mo and 1 Si", "CH3N*": "N to 2 Mo and 1 Si", "CH*": "C to 2 Mo and 1 Si"}, "along_the_path": {"before": {"eV_against_the_top_on_the_structures_mesh": -0.91, "parting_C1–N3_Å": 1.41, "bonded": "C to 2 Mo and 1 Si; N to 1 Mo and 1 Si"}, "top": {"eV_against_the_top_on_the_structures_mesh": 0.0, "parting_C1–N3_Å": 2.01, "bonded": "C to 2 Mo and 1 Si; N to 1 Mo and 1 Si"}, "after": {"eV_against_the_top_on_the_structures_mesh": -1.09, "parting_C1–N3_Å": 2.9, "bonded": "C to 2 Mo and 1 Si; N to 2 Mo and 1 Si"}}, "at_the_top": {"bonds_to_the_slab_Å": {"C1–Si(s)": [1.97], "C1–Mo(s)": [2.07, 2.37], "N3–Si(s)": [1.77], "N3–Mo(s)": [2.08]}, "own_bonds_Å": {"C1–H2": 1.09, "N3–C4": 1.45, "C4–H5": 1.1, "C4–H6": 1.1, "C4–H7": 1.11}, "bader_charge_e": -1.85, "bader_charges_e": {"C1": -0.97, "H2": 0.07, "N3": -1.37, "C4": 0.34, "H5": 0.02, "H6": 0.02, "H7": 0.03}, "work_function_eV": {"clean": 4.7, "with_it": 4.33}, "d_band_centre_of_the_bonded_atoms_when_clean_eV": -0.28, "largest_move_of_a_slab_atom_Å": 0.17, "wavenumbers_cm-1": "452i 124 145 161 233 367 397 456 555 690 918 1037 1101 1108 1372 1415 1427 2865 2944 2992 3038", "structure_Å": "C1 0.00 0.00 1.00; H2 -0.14 0.02 2.09; N3 1.22 1.60 1.11; C4 1.30 2.34 2.35; H5 0.30 2.49 2.77; H6 1.93 1.81 3.09; H7 1.74 3.34 2.16; Mo(s) 0.72 -1.17 -0.54; Mo(s) -0.09 1.84 -0.49; Si(s) -1.67 -0.30 0.01; Si(s) 2.48 0.98 0.02"}}, "run_times": ["a search for a fragment's poses with the learned potential PET-MAD (79 atoms): 660 s on 16 vCPUs (Intel Xeon).", "a search for a step's saddles with the learned potential PET-MAD (79 atoms): 368 s on 16 vCPUs (AMD EPYC).", "rev-vdW-DF2 search for a saddle and its ends in our DFT code, with the learned potential PET-MAD choosing the steps (79 atoms): 819 s on 16 vCPUs (AMD EPYC).", "rev-vdW-DF2 relaxation of a slab in our DFT code (72 atoms): 31 s on 16 vCPUs (AMD EPYC).", "rev-vdW-DF2 single point on a slab in our DFT code, with a search for lower electronic states, 3 runs (72 to 79 atoms): 19 to 259 s each on 16 vCPUs (AMD EPYC).", "r²SCAN+rVV10 single point on a slab in our DFT code, with a search for lower electronic states, 2 runs (72 to 79 atoms): 95 to 321 s each on 16 vCPUs (AMD EPYC, Intel Xeon).", "optB88-vdW single point on a slab in our DFT code, with a search for lower electronic states, 2 runs (72 to 79 atoms): 30 to 45 s each on 16 vCPUs (AMD EPYC).", "RPBE single point on a slab in our DFT code, with a search for lower electronic states, 2 runs (72 to 79 atoms): 39 to 59 s each on 16 vCPUs (AMD EPYC, Intel Xeon).", "searches for saddles and their ends with a learned potential, and not DFT (79 atoms): 15 s on one shared H100.", "rev-vdW-DF2 force constants of an adsorbate by finite differences in our DFT code, 2 runs (79 atoms): 298 to 393 s each on 16 vCPUs (AMD EPYC)."]}